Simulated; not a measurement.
{"formula": "PbCd2CoF8", "space_group": "P2/m", "property": "magnetic ground state among collinear orders", "method": {"name": "r²SCAN+U (U = 2.3 eV on Co)", "program": "dft", "known_error": "On oxides and halides with a U in our tests, it told rightly whether a magnet has a net moment or is an antiferromagnet in 158 of 184, missed measured ordered moments by 0.3 μB on average, and gave an order to 10 of 11 that really have none. Its competing phases and elements may have used any of our builds. Put on one zero, their energies agreed within 0.13 meV per atom in nine of ten, but about one magnetic run in fifty ended in another state."}, "notes": ["The moments are spins alone, and a site's is that within a sphere whose radius is about 0.4 of its atom's shortest bond.", "The values with spin–orbit coupling rest on a further run, with no atom moved and the spins started along c. All the others leave it out.", "In our tests on five chlorides and bromides, the gap in r²SCAN with a U was up to 1.5 eV too narrow. We have tested no fluoride, whose gap may be several eV too narrow.", "With spin–orbit coupling a gap in r²SCAN+U is usually too narrow, so it needn't be nearer the real one than the gap without."], "caution": "Some of these results are doubtful; see the notes after them.", "values": {"magnetic_order": "antiferromagnetic", "kind_of_order_is_decided_in_this_method": true, "net_moment_μB_per_formula_unit": 0.0, "site_moments_μB": {"Co": [2.71, -2.71]}, "with_spin_orbit": {"sizes_of_spin_moments_μB": {"Co": 2.7}}, "without_it_on_the_same_k_points": {"sizes_of_spin_moments_μB": {"Co": 2.71}}, "list_of_orders": [{"order": "the ground state's order (spins opposed in all of the Co–Co pairs at 3.95 Å, all at 5.42 Å and all at 7.52 Å)", "energy_meV_per_magnetic_atom": -1.6}, {"order": "spins opposed in all of the Co–Co pairs at 3.95 Å, all at 5.42 Å and none at 7.52 Å", "energy_meV_per_magnetic_atom": -1.5}, {"order": "spins opposed in all of the Co–Co pairs at 3.95 Å, none at 5.42 Å and all at 7.52 Å", "energy_meV_per_magnetic_atom": -1.3}, {"order": "spins opposed in all of the Co–Co pairs at 3.95 Å, none at 5.42 Å and none at 7.52 Å", "energy_meV_per_magnetic_atom": -1.3}, {"order": "parallel spins", "energy_meV_per_magnetic_atom": 0}]}, "structure": {"cell": {"a": 3.948, "b": 7.517, "c": 5.418, "beta": 86.74}, "sites": [["Pb", "1a", 0, 0, 0], ["Cd", "2l", 0.5, 0.2665, 0.5], ["Co", "1b", 0, 0.5, 0], ["F", "2m", 0.5127, 0, 0.7269], ["F", "2n", 0.4621, 0.5, 0.7689], ["F", "4o", 0.023, 0.2801, 0.2501]], "relaxed_in": "r²SCAN+U (U = 2.3 eV on Co)", "starting_structure": "a calculated one from the Alexandria database"}, "ground_state": {"method": "r²SCAN+U", "program": "dft", "energy_above_hull_meV_per_atom": 53}, "notes_on_the_results": {"notes": ["By their coarse meshes of k-points, the list's energies can be several meV off.", "The crystal's relaxation moved far from the starting structure.", "Spins are opposed in all of the Co–Co pairs at 3.95 Å and in all at 5.42 Å. The spins form alternating (111) layers, 3.0 Å apart.", "This is the lowest state found from 13 collinear starts. The list's distances and energies, per Co, are from rougher runs with fewer k-points, on the structure relaxed from parallel spins. With the full k-points, and relaxed only where that promised a gain, this state lies 1.6 meV per Co below parallel spins. Relaxing this order promised next to no gain, so its structure is the one to which the parallel start relaxed. The list leaves out further states, from −0.3 up.", "The electrons with a U may settle in several states, and this is the lowest that a search found in this cell."]}}